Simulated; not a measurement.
{"formula": "C18H38Cl4CrO4Zn2", "space_group": "P-1", "property": "band gap", "method": {"name": "HSE06, without phonons or spin–orbit coupling", "program": "dft", "known_error": "In our tests on 44 magnetic insulators of 3d metals, HSE06 missed the measured gap, mostly an edge of absorption, by 0.7 eV on average, and was usually too wide."}, "notes": ["Excitations within a partly filled d shell can absorb light far below this gap.", "Coordinates of k are in the reciprocal axes of the conventional cell.", "The remaining notes are on the crystal's structure and ground state.", "r²SCAN+rVV10 can choose the wrong magnetic order, or give one to a crystal that really has none."], "caution": "The crystal's structure or ground state is in some doubt; see the notes after the results.", "values": {"band_gap_eV": 3.64, "gap_type": "direct", "valence_top_at": "zone-boundary point k = (0.5, 0, 0.5)", "conduction_bottom_at": "zone-boundary point k = (0.5, 0, 0.5)", "least_direct_gap_eV": 3.64}, "structure": {"cell": {"a": 7.568, "b": 8.896, "c": 10.517, "alpha": 68.45, "beta": 70.27, "gamma": 77.24}, "sites": [["Cr", "1a", 0, 0, 0], ["Zn", "2i", 0.1277, 0.9234, 0.303], ["H", "2i", 0.0226, 0.5976, 0.2239], ["H", "2i", 0.053, 0.6286, 0.0401], ["H", "2i", 0.0325, 0.7656, 0.5721], ["H", "2i", 0.1015, 0.6297, 0.4711], ["H", "2i", 0.1554, 0.3158, 0.1704], ["H", "2i", 0.1828, 0.5929, 0.756], ["H", "2i", 0.2732, 0.718, 0.4918], ["H", "2i", 0.2566, 0.4562, 0.9044], ["H", "2i", 0.2665, 0.0522, 0.4837], ["H", "2i", 0.2569, 0.3448, 0.3963], ["H", "2i", 0.2878, 0.1779, 0.6821], ["H", "2i", 0.3728, 0.439, 0.6049], ["H", "2i", 0.3535, 0.2305, 0.0574], ["H", "2i", 0.3957, 0.4773, 0.1415], ["H", "2i", 0.4138, 0.1102, 0.8128], ["H", "2i", 0.4251, 0.6891, 0.8677], ["H", "2i", 0.5027, 0.0301, 0.3727], ["H", "2i", 0.5102, 0.3758, 0.7259], ["H", "2i", 0.5026, 0.2944, 0.3802], ["C", "2i", 0.0498, 0.3688, 0.8588], ["C", "2i", 0.1321, 0.7413, 0.477], ["C", "2i", 0.2152, 0.4648, 0.8119], ["C", "2i", 0.2999, 0.2553, 0.1586], ["C", "2i", 0.3146, 0.2059, 0.7663], ["C", "2i", 0.3706, 0.378, 0.7163], ["C", "2i", 0.3659, 0.1041, 0.3805], ["C", "2i", 0.3876, 0.2817, 0.3455], ["C", "2i", 0.4273, 0.3455, 0.183], ["O", "2i", 0.1379, 0.2031, 0.8797], ["O", "2i", 0.2941, 0.0992, 0.2702], ["Cl", "2i", 0.1158, 0.8978, 0.7703], ["Cl", "2i", 0.2772, 0.8682, 0.0825]], "relaxed_in": "r²SCAN+rVV10", "starting_structure": "a measured one from the Crystallography Open Database"}, "ground_state": {"method": "r²SCAN+rVV10", "program": "dft", "energy_above_hull_meV_per_atom": 153, "band_gap_eV": 1.35, "magnetic_order": "ferromagnetic", "kind_of_order_is_decided_in_this_method": false}, "notes_on_the_results": {"notes": ["Both edges belong to the majority spin.", "The conduction bands are as low at the zone-boundary point k = (0.5, 0.5, 0), to within 0.01 eV.", "The remaining notes are on the crystal's structure and ground state.", "Its volume ends 7% smaller than in the measured structure from which it began. The calculation leaves out thermal and zero-point expansion.", "The magnetic order is undecided, since the lowest states are too close to rank with confidence. The spins lie 7.6 Å or more apart and hardly couple, so they would be paramagnetic at all but the lowest temperatures."]}, "run_times": {"this_property": ["HSE06 single point with band energies (67 atoms, 12 k-points, bands at 7 k-points, spin-polarised): 2.0 min on 32 vCPUs (Intel Xeon)."]}}